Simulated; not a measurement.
{"material": "amorphous SiO₂/largely crystalline HfO₂ with an oxide layer of 75% Ge and 25% B", "family": "dipole layers between amorphous silica and largely crystalline hafnia", "design": {"dopant": "Ge", "codopant": "B", "share": 25}, "added_cations_1e14_per_cm2": {"B": 1.81, "Ge": 5.44}, "method": "Learned potentials made this structure. NEP89 quenched the two films, and PET-MAD relaxed them, and then, with every mass set to 25 u, melted the middle of the stack at 5000 K, held it at 3200 K for 4.5 ps, cooled it to 1400 K in 9 ps and then to 100 K, and relaxed it. r²SCAN at 500 eV (PAW, Γ point, dipole correction) then relaxed it for up to 12 steps, towards 0.12 eV/Å. Atoms tagged 0 stayed where the potentials put them, and those tagged 2 moved as one body. The undoped stacks' and crystalline oxides' values were calculated beforehand in the DFT code, with the same PAW files. A threshold shift is the vacuum step of a blank, which is the same stack with a layer of HfO₂, less this stack's.", "check_against_measurements": "This method missed its check: for six elements, differences between mean shifts were 0.32 V off, where 0.25 was allowed and predicting no change gives 0.44. That supports a large change's direction, and not its size. The other quantities are unchecked. No measured shift was compared for B. No measured shift was compared for Ge.", "limits": "There is no silicon channel, gate metal or fixed charge, and the layer was put at the interface by hand. The potentials have no explicit long-range electrostatics. PET-MAD's energies favour large dipoles more than r²SCAN's do, so it probably exaggerates differences between layers. The slab's free faces can set its gap. The melt's height is fixed by an assumed volume for each oxide, which the added thickness mostly repeats.", "note": "This is one small glass. Its step scatters from glass to glass by 0.6 to 1.2 V, depending on the layer, so only the mean of many is a prediction. A state's shares are as the DFT code divides it among the atoms, and another division would give other shares.", "zero_of_the_shifts": "The blank only adds HfO₂ to HfO₂, which should shift nothing, yet its vacuum step lies 0.26 ± 0.05 V from that of the stack with no layer, for an unknown cause. So the zero of these shifts is unsure by about that much, and those from the blank were mostly more negative than the measured ones. This layer's mean shift is negative from the blank and positive from the stack with no layer, so the calculation doesn't show which way it moves a threshold.", "threshold_shift_of_all_cells_V": {"mean": -0.161, "standard_error": 0.087, "cells": 124, "mean_from_the_stack_with_no_layer": 0.099}, "r2SCAN": {"vacuum_step_hafnia_less_silica_eV": 0.263, "slab_gap_eV": 2.167, "highest_filled_state_shares": {"O": 0.95, "Si": 0.0, "Hf": 0.05, "Ge": 0.0, "B": 0.0}, "lowest_empty_state_shares": {"O": 0.55, "Si": 0.03, "Hf": 0.04, "Ge": 0.37, "B": 0.0}, "threshold_shift_V": -2.085, "largest_force_left_eV_per_angstrom": 3.045, "dopants": {"B": {"effective_coordination_number": 2.98, "oxygen_bond_angstrom": 1.371, "share_of_its_oxygens_on_Si": 0.17, "share_of_its_oxygens_on_Hf": 0.83}, "Ge": {"effective_coordination_number": 3.94, "oxygen_bond_angstrom": 1.774, "share_of_its_oxygens_on_Si": 0.18, "share_of_its_oxygens_on_Hf": 0.82}}, "Si_O_Si_bridges": 45, "oxygens_on_one_Si": 6, "O_O_bonds": 0}, "structure_from_the_learned_potentials": {"cell_angstrom": [10.5, 10.5, 29.0], "elements": "O O Si O O O O O O Si Si Si Si O O Si O Si O O O Si Si O O Si O O Si O O O O Si O Si Si O O Si O O O O O O O O Si O O O Si O O O O Si Si Si Si O Si Si O O O O O Si O O Hf O O Hf O Hf Hf O O O Hf Hf O O Hf O Hf O Hf O O O Hf O Hf O O O O O Hf O O O O O O O O O O O O O O O O Hf O O Hf Hf O O O Hf O O Hf Hf O O O Hf O O Hf Hf O Hf Hf Hf O Ge Ge O O B Ge O B O O Ge O Ge O O O Ge O O O O O", "tags": "11001001010010001110111011101010100111100110100101100101011000010011101021212121212121112222221211111221222211121111211111121122221122221221212211111111111111111111111", "positions_angstrom": [[7.825, 3.533, 13.5], [4.359, 8.608, 9.916], [0.344, 5.976, 6.198], [9.718, 9.804, 5.387], [4.023, 2.05, 10.253], [4.152, 6.838, 7.885], [7.251, 0.693, 5.271], [7.919, 5.421, 11.699], [0.529, 8.757, 7.506], [7.275, 9.94, 12.317], [0.458, 9.596, 8.878], [3.5, 6.407, 6.458], [4.917, 5.511, 11.752], [6.832, 5.11, 6.748], [0.654, 3.058, 7.93], [5.507, 4.121, 6.617], [7.094, 0.122, 9.646], [9.441, 8.574, 10.966], [8.069, 5.579, 9.167], [6.113, 8.684, 7.891], [1.392, 2.216, 10.411], [5.169, 3.138, 9.709], [8.988, 5.618, 10.527], [4.323, 5.068, 6.001], [10.464, 9.484, 11.876], [1.537, 9.288, 11.516], [5.74, 4.969, 13.031], [5.189, 3.599, 8.125], [0.291, 2.069, 9.221], [5.562, 2.706, 5.745], [5.624, 6.892, 11.242], [8.28, 10.356, 7.474], [7.869, 0.901, 11.864], [6.818, 10.139, 8.158], [4.544, 0.043, 5.355], [2.727, 1.682, 11.212], [7.374, 5.052, 13.158], [5.762, 9.745, 11.769], [9.508, 9.301, 9.526], [5.759, 1.071, 5.908], [3.595, 9.379, 7.505], [3.39, 5.8, 12.27], [6.666, 2.619, 10.104], [9.48, 6.137, 7.128], [9.79, 4.187, 16.051], [8.721, 3.647, 7.478], [3.735, 7.748, 5.496], [1.565, 9.003, 9.904], [0.486, 8.895, 5.871], [1.802, 7.963, 12.42], [9.777, 7.022, 10.713], [1.92, 6.02, 6.676], [4.563, 8.34, 8.309], [10.092, 4.444, 10.655], [1.916, 9.595, 5.427], [4.857, 4.484, 10.531], [0.292, 7.362, 5.302], [4.993, 8.379, 11.425], [7.77, 1.445, 10.325], [8.717, 0.44, 6.003], [3.476, 9.358, 5.877], [0.119, 4.393, 5.72], [10.071, 3.192, 6.714], [2.989, 7.122, 13.119], [9.642, 1.796, 6.001], [0.574, 0.648, 8.502], [4.188, 8.19, 12.865], [2.501, 0.1, 11.638], [7.043, 4.22, 16.135], [8.234, 5.179, 7.615], [9.241, 1.933, 9.787], [5.866, 0.78, 7.504], [6.647, 5.958, 22.202], [7.278, 7.176, 17.392], [4.898, 7.072, 21.911], [6.188, 8.919, 17.71], [6.645, 4.585, 23.674], [4.951, 5.867, 19.011], [1.399, 3.294, 23.302], [7.358, 0.107, 17.894], [3.148, 4.585, 23.673], [6.79, 0.901, 20.127], [8.398, 8.545, 23.298], [0.792, 5.231, 15.205], [1.4, 9.8, 21.716], [7.188, 8.558, 19.566], [8.389, 6.838, 19.317], [3.299, 1.021, 15.164], [3.146, 5.958, 22.2], [3.147, 9.835, 23.674], [10.148, 0.712, 22.198], [10.148, 4.588, 23.675], [3.148, 2.144, 23.729], [6.648, 7.394, 23.727], [1.34, 1.549, 19.117], [1.399, 4.549, 21.718], [0.468, 8.444, 17.24], [10.156, 0.752, 19.996], [0.154, 1.938, 17.272], [2.13, 3.727, 15.078], [6.042, 0.908, 14.385], [8.396, 4.55, 21.719], [8.398, 3.294, 23.302], [10.239, 9.789, 16.01], [10.148, 2.146, 23.726], [3.147, 7.394, 23.725], [4.898, 1.823, 21.912], [10.148, 7.397, 23.726], [8.254, 2.743, 18.361], [4.577, 5.954, 16.987], [4.662, 7.912, 18.776], [8.396, 9.799, 21.714], [2.658, 3.277, 19.623], [1.482, 10.233, 18.035], [4.428, 10.242, 17.753], [5.672, 1.95, 16.686], [8.397, 7.074, 21.911], [1.606, 7.633, 18.956], [6.675, 5.917, 19.967], [7.082, 2.516, 15.052], [2.617, 8.324, 16.743], [8.877, 5.278, 18.08], [8.178, 5.827, 16.164], [6.647, 0.709, 22.202], [8.623, 1.525, 15.524], [3.267, 5.85, 20.014], [10.147, 9.838, 23.668], [1.399, 8.544, 23.298], [4.897, 9.796, 21.717], [1.399, 1.826, 21.911], [8.434, 10.134, 19.573], [1.402, 5.466, 19.359], [4.899, 4.547, 21.716], [6.648, 2.144, 23.728], [6.648, 9.835, 23.673], [4.898, 8.542, 23.3], [9.521, 8.55, 18.659], [8.397, 1.825, 21.91], [3.147, 0.709, 22.202], [2.946, 9.196, 18.947], [1.397, 7.074, 21.91], [6.527, 2.031, 18.542], [10.147, 5.96, 22.202], [4.899, 3.293, 23.3], [0.189, 5.117, 13.359], [4.148, 1.091, 16.657], [2.255, 2.188, 14.328], [3.187, 2.15, 17.746], [4.949, 3.509, 18.832], [3.649, 3.02, 18.77], [3.102, 6.681, 16.494], [0.694, 1.396, 14.389], [6.464, 10.147, 14.722], [10.239, 6.867, 16.087], [2.613, 6.605, 14.672], [10.349, 3.66, 12.323], [6.03, 9.411, 15.775], [9.643, 3.593, 17.749], [8.0, 8.684, 11.601], [10.166, 6.146, 20.11], [1.869, 5.57, 17.2], [10.239, 0.991, 15.816], [7.846, 6.136, 14.235], [0.409, 3.671, 18.944], [2.806, 2.432, 12.66], [7.413, 9.595, 13.88], [2.876, 0.472, 20.008]]}, "structure_after_r2SCAN": {"cell_angstrom": [10.5, 10.5, 29.0], "elements": "O O Si O O O O O O Si Si Si Si O O Si O Si O O O Si Si O O Si O O Si O O O O Si O Si Si O O Si O O O O O O O O Si O O O Si O O O O Si Si Si Si O Si Si O O O O O Si O O Hf O O Hf O Hf Hf O O O Hf Hf O O Hf O Hf O Hf O O O Hf O Hf O O O O O Hf O O O O O O O O O O O O O O O O Hf O O Hf Hf O O O Hf O O Hf Hf O O O Hf O O Hf Hf O Hf Hf Hf O Ge Ge O O B Ge O B O O Ge O Ge O O O Ge O O O O O", "tags": "11001001010010001110111011101010100111100110100101100101011000010011101021212121212121112222221211111221222211121111211111121122221122221221212211111111111111111111111", "positions_angstrom": [[8.248, 4.164, 13.407], [4.372, 8.62, 9.911], [0.344, 5.976, 6.198], [9.718, 9.804, 5.387], [3.995, 2.152, 10.226], [4.152, 6.838, 7.885], [7.251, 0.693, 5.271], [7.711, 5.76, 11.562], [0.529, 8.757, 7.506], [7.231, 10.187, 12.398], [0.458, 9.596, 8.878], [3.5, 6.407, 6.458], [4.944, 5.544, 11.827], [6.832, 5.11, 6.748], [0.654, 3.058, 7.93], [5.507, 4.121, 6.617], [7.14, 0.159, 9.629], [9.506, 8.668, 11.125], [8.253, 5.513, 9.203], [6.113, 8.684, 7.891], [1.343, 2.272, 10.382], [5.169, 3.196, 9.714], [8.999, 5.68, 10.639], [4.323, 5.068, 6.001], [10.597, 9.636, 11.883], [1.649, 9.448, 11.463], [5.861, 4.96, 13.088], [5.189, 3.599, 8.125], [0.278, 2.062, 9.194], [5.562, 2.706, 5.745], [5.6, 6.936, 11.304], [8.28, 10.356, 7.474], [7.842, 1.107, 11.862], [6.818, 10.139, 8.158], [4.544, 0.043, 5.355], [2.699, 1.857, 11.186], [7.372, 5.615, 13.128], [5.842, 9.8, 11.647], [9.541, 9.252, 9.602], [5.759, 1.071, 5.908], [3.595, 9.379, 7.505], [3.478, 5.898, 12.415], [6.676, 2.68, 10.039], [9.48, 6.137, 7.128], [9.641, 4.966, 15.906], [8.721, 3.647, 7.478], [3.735, 7.748, 5.496], [1.65, 9.136, 9.865], [0.486, 8.895, 5.871], [1.938, 8.066, 12.246], [9.796, 7.07, 10.9], [1.92, 6.02, 6.676], [4.563, 8.34, 8.309], [9.874, 4.379, 11.198], [1.916, 9.595, 5.427], [4.892, 4.522, 10.603], [0.292, 7.362, 5.302], [5.034, 8.454, 11.405], [7.772, 1.51, 10.283], [8.717, 0.44, 6.003], [3.476, 9.358, 5.877], [0.119, 4.393, 5.72], [10.071, 3.192, 6.714], [3.064, 7.311, 13.1], [9.642, 1.796, 6.001], [0.574, 0.648, 8.502], [4.276, 8.358, 12.866], [2.566, 0.284, 11.666], [6.917, 5.146, 15.549], [8.234, 5.179, 7.615], [9.236, 1.985, 9.739], [5.866, 0.78, 7.504], [6.485, 6.862, 21.896], [7.18, 8.135, 16.919], [4.736, 7.976, 21.605], [5.947, 9.653, 17.521], [6.484, 5.489, 23.368], [4.759, 6.523, 18.958], [1.238, 4.198, 22.996], [7.083, 0.852, 17.584], [2.987, 5.49, 23.367], [6.658, 1.696, 19.831], [8.237, 9.449, 22.992], [0.837, 5.948, 15.307], [1.239, 10.704, 21.41], [6.994, 9.362, 19.249], [8.245, 7.693, 19.05], [2.829, 1.605, 15.019], [2.985, 6.862, 21.894], [2.986, 10.739, 23.368], [9.986, 1.616, 21.892], [9.986, 5.492, 23.369], [2.986, 3.048, 23.423], [6.486, 8.298, 23.421], [1.148, 2.36, 18.812], [1.238, 5.453, 21.412], [0.428, 9.354, 17.043], [9.955, 1.593, 19.636], [-0.088, 2.738, 16.93], [2.102, 4.354, 15.009], [5.706, 1.712, 13.911], [8.234, 5.454, 21.414], [8.237, 4.198, 22.996], [10.361, 10.721, 15.571], [9.986, 3.05, 23.42], [2.985, 8.298, 23.419], [4.736, 2.727, 21.606], [9.986, 8.301, 23.42], [7.815, 3.506, 17.839], [4.509, 6.69, 16.904], [4.458, 8.671, 18.572], [8.235, 10.703, 21.408], [2.38, 4.252, 19.001], [1.407, 11.004, 17.847], [4.314, 11.078, 17.786], [5.39, 2.712, 16.317], [8.236, 7.978, 21.605], [1.459, 8.533, 18.667], [6.541, 6.779, 19.668], [6.651, 3.207, 14.807], [2.524, 9.105, 16.387], [8.526, 6.07, 17.805], [8.154, 6.742, 15.883], [6.486, 1.613, 21.896], [8.261, 2.221, 15.193], [3.018, 6.742, 19.781], [9.986, 10.742, 23.362], [1.237, 9.449, 22.992], [4.736, 10.7, 21.411], [1.238, 2.73, 21.605], [8.26, 10.968, 19.297], [1.208, 6.113, 19.263], [4.737, 5.451, 21.41], [6.487, 3.048, 23.422], [6.487, 10.74, 23.367], [4.737, 9.446, 22.995], [9.346, 9.419, 18.313], [8.236, 2.729, 21.605], [2.986, 1.613, 21.896], [2.798, 10.044, 18.986], [1.236, 7.978, 21.604], [6.155, 2.686, 18.262], [9.985, 6.864, 21.896], [4.737, 4.197, 22.994], [0.323, 5.586, 13.363], [3.996, 1.542, 16.354], [2.075, 2.898, 14.157], [3.05, 2.802, 17.366], [4.715, 4.285, 18.467], [3.424, 3.812, 18.257], [3.052, 7.474, 16.476], [0.187, 2.717, 13.865], [5.947, 11.016, 14.474], [10.159, 7.63, 15.872], [2.617, 7.071, 14.644], [10.002, 4.147, 12.932], [5.252, 10.614, 15.575], [9.297, 4.38, 17.581], [8.164, 8.941, 11.941], [9.984, 6.993, 19.766], [1.795, 6.317, 17.115], [9.908, 1.869, 15.485], [7.852, 6.937, 13.872], [0.005, 4.4, 18.822], [2.666, 2.838, 12.512], [6.989, 10.244, 13.986], [2.705, 1.48, 19.74]]}, "run_times": ["melt and quench of 2 cells with the learned potential PET-MAD, 64 runs (167 atoms): 2,628 to 5,734 s each on 4 vCPUs (AMD EPYC, Intel Xeon).", "r²SCAN relaxation, 127 runs (167 atoms): 89 to 947 s each on 16 vCPUs (AMD EPYC, Intel Xeon).", "HSE06 single point, 4 runs (167 atoms): 550 to 1,149 s each on 16 vCPUs (AMD EPYC, Intel Xeon)."]}